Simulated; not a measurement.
{"formula": "MgGaAlSe4", "space_group": "I-4", "property": "Seebeck coefficient against doping and temperature", "of": {"carriers": "holes"}, "method": {"name": "Boltzmann equation at a constant relaxation time, on HSE06's bands with spin–orbit coupling, as our own script fitted them to its levels and r²SCAN's", "program": "The DFT code and BoltzTraP2 26.3.1", "known_error": "In our only tests with gaps over 1 eV in r²SCAN, on three oxides and TiCoSb, whose gaps reach 2.2 eV, it fell short of all 14 measured coefficients, typically by a third."}, "notes": ["BoltzTraP2 interpolated the bands from 237 k-points that symmetry leaves distinct, and misses further points near the edges by about 2 meV.", "Each mass is that of one parabolic band with as many holes and the same conductivity or Seebeck coefficient.", "The values without an axis are for grains of all orientations side by side.", "While one sign of carrier conducts, the coefficient depends on how the relaxation time changes with energy, and not on its length. The second set of values has scattering in proportion to the density of states, which in doped crystals missed measurements by more, nearly always falling short, and sometimes had the wrong sign.", "Doping only moves the Fermi level in the static crystal's bands, which is crude at 10²¹ per cm³. Phonon drag and polarons are left out, and whether the crystal can be so doped or so heated isn't calculated.", "The remaining notes are on the crystal's structure and ground state.", "The gap in r²SCAN+rVV10 is typically 20 to 30% too narrow, by our tests."], "caution": "Some of these results are doubtful; see the notes after them.", "structure": {"cell": {"a": 5.734, "c": 10.713}, "sites": [["Mg", "2a", 0, 0, 0], ["Ga", "2c", 0, 0.5, 0.25], ["Al", "2b", 0, 0, 0.5], ["Se", "8g", 0.2318, 0.2414, 0.6338]], "relaxed_in": "r²SCAN+rVV10", "starting_structure": "a calculated one from the Open Quantum Materials Database"}, "values": {"net_doping_per_cm3": [1e+18, 1e+19, 1e+20, 1e+21], "seebeck_coefficient_microvolt_per_K": {"300 K": [558, 364, 192, 71], "600 K": [681, 483, 291, 127], "900 K": [744, 546, 350, 169]}, "seebeck_coefficient_with_scattering_by_density_of_states_microvolt_per_K": {"300 K": [449, 258, 108, 22], "600 K": [580, 383, 198, 53], "900 K": [653, 456, 262, 92]}, "seebeck_coefficient_by_axis_microvolt_per_K": {"a": {"300 K": [565, 370, 192, 67], "600 K": [676, 479, 286, 119], "900 K": [737, 539, 343, 161]}, "c": {"300 K": [546, 353, 191, 79], "600 K": [689, 492, 301, 140], "900 K": [757, 558, 363, 181]}}, "conductivity_over_relaxation_time_1e18_per_ohm_m_s": {"300 K": [0.026, 0.26, 2.5, 21], "600 K": [0.022, 0.22, 2.1, 18], "900 K": [0.017, 0.17, 1.7, 14]}, "conductivity_over_relaxation_time_by_axis_1e18_per_ohm_m_s": {"a": {"300 K": [0.026, 0.26, 2.5, 20], "600 K": [0.022, 0.21, 2.1, 17], "900 K": [0.017, 0.16, 1.6, 14]}, "c": {"300 K": [0.027, 0.26, 2.4, 22], "600 K": [0.022, 0.22, 2.2, 19], "900 K": [0.019, 0.18, 1.8, 16]}}, "fermi_level_below_the_valence_band_top_eV": {"300 K": [-0.09, -0.03, 0.04, 0.17], "600 K": [-0.26, -0.14, -0.02, 0.14], "900 K": [-0.47, -0.29, -0.11, 0.1]}, "conductivity_mass_in_electron_masses": {"300 K": [1.1, 1.1, 1.1, 1.4], "600 K": [1.3, 1.3, 1.3, 1.6], "900 K": [1.6, 1.6, 1.7, 1.9]}, "seebeck_mass_in_electron_masses": {"300 K": [1.7, 1.7, 1.9, 2.4], "600 K": [2.1, 2.1, 2.2, 2.4], "900 K": [2.3, 2.3, 2.3, 2.4]}, "highest_power_factor_over_relaxation_time_1e10_W_per_m_K2_s": {"300 K": 11, "600 K": 29, "900 K": 41}, "doping_at_that_power_factor_per_cm3": {"300 K": 4e+20, "600 K": 7e+20, "900 K": 1e+21}, "seebeck_coefficient_at_that_power_factor_microvolt_per_K": {"300 K": 105, "600 K": 148, "900 K": 169}, "gap_of_these_bands_eV": 3.25}, "ground_state": {"method": "r²SCAN+rVV10", "program": "dft", "energy_above_hull_meV_per_atom": 1, "magnetic_order": "none"}, "notes_on_the_results": {"notes": ["The bands are r²SCAN's, corrected by a fit to HSE06's own levels at 42 k-points. Near the edges the fit misses a point that is left out of it by about 2 meV, on average.", "The bands have a gap of 3.25 eV, against a gap of 2.86 eV in r²SCAN with spin–orbit coupling.", "Within 0.3 eV of their top, the valence bands have maxima at Γ (one valley) and at Γ (one valley, 0.06 eV lower).", "The highest power factor is sought among the dopings of 10¹⁷ to 10²¹ per cm³ that give the coefficient the carriers' own sign, and leave the Fermi level within 0.5 eV of the gap. At 900 K it is still rising at one of those limits."]}, "run_times": {"this_property": ["r²SCAN single point, 2 runs (7 atoms): 10 s (4×4×4 k-mesh) and 15 s (245 k-points) on 4 vCPUs (AMD EPYC).", "r²SCAN single point with band energies, 2 runs (7 atoms, 4×4×4 k-mesh): 8 s (bands at 3 k-points) and 18 s (bands at 62 k-points) on 4 vCPUs (AMD EPYC).", "r²SCAN+SOC single point with band energies, 3 runs (7 atoms, 4×4×4 k-mesh): from 12 s (bands at 39 k-points) to 42 s (bands at 131 k-points) on 16 vCPUs, summing to 70 s.", "r²SCAN+SOC single point with band energies, 2 runs (7 atoms, 4×4×4 k-mesh): 32 s (bands at 6 k-points) and 35 s (bands at 11 k-points) on 4 vCPUs (Intel Xeon).", "Gaussian-process model of a hybrid's correction to the bands, 3 runs: 1 to 2 s each on 4 vCPUs (Intel Xeon), summing to 5 s.", "HSE06+SOC single point with band energies, 2 runs (7 atoms, 3×3×3 k-mesh, light settings): 1.9 min (bands at 16 k-points) and 2.4 min (bands at 20 k-points) on 16 vCPUs (Intel Xeon).", "BoltzTraP2, band interpolation and Boltzmann transport (7 atoms, 14 bands, 237 irreducible k-points): 7 s on 4 vCPUs (Intel Xeon).", "BoltzTraP2, band interpolation and search for valleys (7 atoms, 14 bands, 237 irreducible k-points): 3 s on 4 vCPUs (Intel Xeon).", "Together these used 97 vCPU-minutes."]}}